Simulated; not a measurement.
{"formula": "BaAsF", "space_group": "Cmcm", "property": "Seebeck coefficient against doping and temperature", "of": {"carriers": "holes"}, "method": {"name": "Boltzmann equation at a constant relaxation time, on HSE06's bands with spin–orbit coupling, as our own script fitted them to its levels and r²SCAN's", "program": "The DFT code and BoltzTraP2 26.3.1", "known_error": "In our tests on five undoped semimetals at 300 K, it had the wrong sign in two, and missed the measured coefficients by 8 to 79 μV/K, while it gave another, Fe₂VAl, a false gap of about 1 eV. In later tests with the DFT code on ScAs and WSi₂, whose bands overlap by over 1 eV, it had the right signs, and missed their small coefficients by up to 7 μV/K. Our only test on a doped crystal whose bands overlap by over 0.1 eV in r²SCAN was Cu₃SbSe₄, which is really a semiconductor, and there it missed measured coefficients by up to 370 μV/K."}, "notes": ["Each mass is that of one parabolic band with as many holes and the same conductivity or Seebeck coefficient. Those are of the holes alone, and count the undoped crystal's own among them.", "While one sign of carrier conducts, the coefficient depends on how the relaxation time changes with energy, and not on its length. The second set of values has scattering in proportion to the density of states, which in doped crystals missed measurements by more, nearly always falling short, and sometimes had the wrong sign. Among undoped semimetals it had the measured sign in CoSi, NbP, NbAs, TaAs and ScAs, but on r²SCAN's bands not in Fe₂VAl.", "Doping only moves the Fermi level in the static crystal's bands, which is crude at 10²¹ per cm³. Phonon drag and polarons are left out, and whether the crystal can be so doped or so heated isn't calculated."], "caution": "Some of these results are doubtful; see the notes after them.", "values": {"net_doping_per_cm3": [1e+18, 1e+19, 1e+20, 1e+21], "seebeck_coefficient_microvolt_per_K": {"300 K": [-1, -1, 4, 6], "600 K": [0, 0, 0, -2], "900 K": [0, 0, 0, -2]}, "seebeck_coefficient_with_scattering_by_density_of_states_microvolt_per_K": {"300 K": [-8, -8, -5, -9], "600 K": [-15, -15, -15, -21], "900 K": [-20, -20, -21, -24]}, "seebeck_coefficient_by_axis_microvolt_per_K": {"a": {"300 K": [-1, -1, -1, -4], "600 K": [-3, -3, -3, -9], "900 K": [-5, -5, -6, -13]}, "b": {"300 K": [0, 1, 3, -9], "600 K": [4, 4, 2, -9], "900 K": [2, 2, 1, -4]}, "c": {"300 K": [-1, -1, 6, 7], "600 K": [1, 1, 1, -1], "900 K": [1, 1, 1, 0]}}, "conductivity_over_relaxation_time_1e18_per_ohm_m_s": {"300 K": [250, 250, 250, 260], "600 K": [250, 250, 250, 250], "900 K": [250, 250, 250, 250]}, "conductivity_over_relaxation_time_by_axis_1e18_per_ohm_m_s": {"a": {"300 K": [120, 120, 120, 120], "600 K": [120, 120, 120, 120], "900 K": [120, 120, 120, 120]}, "b": {"300 K": [0.42, 0.42, 0.42, 0.4], "600 K": [0.42, 0.42, 0.42, 0.4], "900 K": [0.41, 0.41, 0.41, 0.4]}, "c": {"300 K": [620, 620, 620, 650], "600 K": [640, 640, 640, 640], "900 K": [640, 640, 640, 640]}}, "undoped_seebeck_coefficient_microvolt_per_K": {"300 K": -1, "600 K": 0, "900 K": 0}, "undoped_seebeck_coefficient_with_scattering_by_density_of_states_microvolt_per_K": {"300 K": -8, "600 K": -15, "900 K": -20}, "undoped_seebeck_coefficient_by_axis_microvolt_per_K": {"a": {"300 K": -1, "600 K": -3, "900 K": -5}, "b": {"300 K": 0, "600 K": 4, "900 K": 2}, "c": {"300 K": -1, "600 K": 1, "900 K": 1}}, "undoped_conductivity_over_relaxation_time_1e18_per_ohm_m_s": {"300 K": 250, "600 K": 250, "900 K": 250}, "undoped_conductivity_over_relaxation_time_by_axis_1e18_per_ohm_m_s": {"a": {"300 K": 120, "600 K": 120, "900 K": 120}, "b": {"300 K": 0.42, "600 K": 0.42, "900 K": 0.41}, "c": {"300 K": 620, "600 K": 640, "900 K": 640}}, "undoped_carriers_of_each_sign_per_cm3": {"300 K": 1.4e+21, "600 K": 1.4e+21, "900 K": 1.4e+21}, "fermi_level_below_the_valence_band_top_eV": {"300 K": [0.69, 0.69, 0.71, 0.83], "600 K": [0.69, 0.69, 0.7, 0.83], "900 K": [0.68, 0.69, 0.7, 0.82]}, "conductivity_mass_in_electron_masses": {"300 K": [0.26, 0.26, 0.26, 0.28], "600 K": [0.24, 0.24, 0.25, 0.29], "900 K": [0.25, 0.25, 0.25, 0.29]}, "seebeck_mass_in_electron_masses": {"300 K": [0.27, 0.31, 0.75, 0.84], "600 K": [0.34, 0.34, 0.35, 0.36], "900 K": [0.35, 0.35, 0.35, 0.37]}, "highest_power_factor_over_relaxation_time_1e10_W_per_m_K2_s": {"300 K": 1.2, "900 K": 0.00082}, "doping_at_that_power_factor_per_cm3": {"300 K": 2e+20, "900 K": 1e+17}, "seebeck_coefficient_at_that_power_factor_microvolt_per_K": {"300 K": 7, "900 K": 0}, "overlap_of_these_bands_eV": 1.05}, "structure": {"cell": {"a": 4.471, "b": 14.614, "c": 4.336}, "sites": [["Ba", "4c", 0, 0.1503, 0.25], ["As", "4c", 0, 0.4586, 0.25], ["F", "4c", 0, 0.7463, 0.25]], "relaxed_in": "r²SCAN+rVV10", "starting_structure": "a calculated one from the Alexandria database"}, "ground_state": {"method": "r²SCAN+rVV10", "program": "dft", "energy_above_hull_meV_per_atom": 0, "magnetic_order": "none"}, "notes_on_the_results": {"notes": ["The bands are r²SCAN's, corrected by a fit to HSE06's own levels at 50 k-points. Near the edges the fit misses a point that is left out of it by about 5 meV, on average.", "The bands have an overlap of 1.05 eV, against an overlap of 0.96 eV in r²SCAN with spin–orbit coupling. A narrow gap or an overlap can change much with the method, and these results with it.", "Within 0.3 eV of their top, the valence bands have maxima at a point near k = (0, 0.1, 0.21) (2 valleys). Here k is in the reciprocal axes of the conventional cell. Valleys with a barrier of under 15 meV between them count as one.", "BoltzTraP2 interpolated the bands from 816 k-points that symmetry leaves distinct, and misses further points in and around the overlap by about 2 meV.", "If the real crystal has a gap, even HSE06 may leave it too narrow or closed, since the structure was relaxed without one, which can move the bonds that set it.", "The undoped crystal's own electrons and holes change the coefficient by 10 μV/K or more up to 10²⁰ per cm³ at 300 K, up to 10²¹ at 600 K and up to 10²¹ at 900 K, and the second set's often at heavier doping and lower temperature too. Those values, of which some even have their sign reversed, hang on the overlap, and on giving electrons and holes the same relaxation time.", "The undoped values hang on the overlap, and the coefficient above all on the assumption that electrons and holes have the same relaxation time.", "The values without an axis are for grains of all orientations side by side. It can conduct under 5% as well along b as it does at best, so the coefficient there is of little use, and a few carriers of the other sign can set it.", "The highest power factor is sought among the dopings of 10¹⁷ to 10²¹ per cm³ that give the coefficient the carriers' own sign, and leave the Fermi level within 0.5 eV of the overlap. At 900 K it is still rising at one of those limits. At 600 K there is no such doping. At 300 and 900 K its coefficient is under 100 μV/K in size, so the carriers' own conduction of heat would leave a poor thermoelectric."]}, "run_times": {"this_property": ["r²SCAN single point, 2 runs (6 atoms): 8 s (64 k-points) and 24 s (672 k-points) on 4 vCPUs (Intel Xeon).", "r²SCAN single point with band energies (6 atoms, 336 k-points, bands at 286 k-points): 8 s on 16 vCPUs (Intel Xeon).", "r²SCAN+SOC single point with band energies, 11 runs (6 atoms, 378 k-points): from 13 s (bands at 130 k-points) to 33 s (bands at 136 k-points) on 16 vCPUs, summing to 4.3 min.", "Gaussian-process model of a hybrid's correction to the bands, 3 runs: 1 to 2 s each on 4 vCPUs (AMD EPYC), summing to 4 s.", "HSE06+SOC single point with band energies, 2 runs (6 atoms, 60 k-points, light settings): 71 s (bands at 18 k-points) and 76 s (bands at 14 k-points) on 16 vCPUs (Intel Xeon).", "BoltzTraP2, band interpolation and Boltzmann transport (6 atoms, 3 bands, 816 irreducible k-points): 24 s on 4 vCPUs (AMD EPYC).", "BoltzTraP2, band interpolation and search for valleys (6 atoms, 3 bands, 816 irreducible k-points): 24 s on 4 vCPUs (AMD EPYC).", "Together these used 1.9 vCPU-hours."]}}